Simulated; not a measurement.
{"reaction": "[WO(C₆H₄O₂)(C₆H₅O₂)(OH)] ⇌ [WO(C₆H₄O₂)₂(OH)]⁻ + H⁺", "what": "Loss of a proton from W(VI) with 2 × catecholate, at a net charge of 0", "ligand": {"name": "catecholate", "as_a_neutral_molecule": "C₆H₆O₂", "SMILES_without_its_movable_protons,_and_with_its_donors_numbered": "[O-:1]c1ccccc1[O-:2]"}, "about": "An equilibrium in water at 25 °C and infinite dilution, of the sort that decides what wet etches, cleans and polishes dissolve and keep in solution. A complex here has one central atom, and is given in its lowest form found, with whatever number of bound waters that has. Ions and ligands are crossed to fill series, so many of these species would really precipitate, polymerise or react further, or form too slowly to be seen, and none of that is considered.", "series": ["Loss of a proton from M(VI) with 2 × catecholate, at a net charge of 0", "Loss of a proton from W(VI) with 2 × L, at a net charge of 0", "Loss of a proton from W(VI) with n × catecholate, at a net charge of 0", "Loss of a proton from W(VI) with 2 × catecholate, at a net charge of q"], "method": {"solvent": "There are two models of the water, both inside a continuum. The fuller one gives each solute 12 explicit outer waters, beyond any that are bound to its centre. The other has no outer waters. The continuum has no hydrogen bonds, and hydrates small or highly charged ions too weakly, so without outer waters a reaction that neutralises charge is often too favourable by many powers of ten.", "structures": "The learned potential OrbMol-v2, with a cheap continuum and corrections from DFT, searched the number of bound waters, the donors, the protons' places, the shape and the conformation. The lowest forms were then relaxed in B3LYP-D4 by PySCF, in C-PCM water with SMD's radii, with def2-SVP on H to F, def2-TZVP on heavier atoms (less the main groups' f functions), and diffuse functions on N, chalcogens and halogens. They were ranked by their free energy in ωB97M-V, the main method, less 8 kJ/mol for each bound water, which is our estimate of its gain from outer waters. The lowest was given outer waters, as were any close second and any likely form with one or two more bound waters, which may last only among outer ones. The lowest of those was then taken, by that method and the potential's vibrations, or by DFT's own where those were in doubt. It's used in every method. The model with no outer waters uses the form from which that cluster was begun, which needn't be its own lowest. Except under its clusters, a species is described below as it is with no outer waters.", "outer_waters": "The learned potential searched about 250 arrangements of the outer waters on that form, and B3LYP-D4 relaxed the whole of the likeliest cluster in which the solute keeps its protons and ligands. Its vibrations are from one-sided differences of DFT's forces, less the potential's estimate of their anharmonic error. A solute X has the chemical potential of X(H₂O)₁₂, less that of (H₂O)₁₂ at a twelfth of the liquid's concentration. One minimum so stands for the liquid's many arrangements. Bound waters may come off as it relaxes, which leaves more than 12 outer ones, and those further ones are subtracted at water's own chemical potential. The solute's conformation isn't searched again among the waters, so it may keep an inner hydrogen bond that they would really open. A free ligand, or an ion with only water's ligands, usually has the mean of two or three independent searches. Any CCSD(T) value with outer waters is ωB97M-V's, plus what CCSD(T) changes in the reaction without them, in which each proton is for this counted as H₃O⁺ less H₂O. There is none if a species has another form among the waters.", "free_energies": "All methods share the terms for nuclear motion: a rigid rotor with B3LYP-D4's unscaled harmonic vibrations, from differences of its forces, with Grimme's free-rotor entropy for modes under about 100 cm⁻¹. Small imaginary wavenumbers, which waters' nearly free turns often give, count as real. The terms include the spin's multiplicity and the symmetry number, which for a complex and its clusters is that of its donors on the nearest ideal polyhedron, halved if it's chiral and its ligand isn't. A linear complex has the whole molecule's, if that is larger. Other forms, conformers and orbital degeneracy aren't counted. Solutes are at 1 mol/L, and water is the pure liquid.", "stand_ins": "So it searched again, with a closed-shell element standing in for the centre, for the outer waters of [WO(C₆H₄O₂)(C₆H₅O₂)(OH)], and for the forms and outer waters of [WO(C₆H₄O₂)₂(OH)]⁻. DFT relaxed both results with the real element, and the second was taken if it was clearly lower or a new form.", "energies": "Final energies are single points by PySCF, in the def2-TZVPD basis with density fitting, in SMD's continuum of water at 25 °C, with SMD18's radii for Br and I and at least 2 Å for each metal. Elements past Kr have def2's scalar-relativistic core potentials, and there is no other relativity, no spin–orbit coupling and no counterpoise correction. The second continuum is C-PCM, with 1.2 times the van der Waals radii (1.32 Å for H, and at least 2.4 Å for metals) and no surface tensions. The values in a vacuum are on the same structures. There most ions with two or more negative charges don't bind their last electrons, which only the basis holds in. ", "water": "With outer waters, a water molecule's chemical potential is the step from (H₂O)₁₂ to (H₂O)₁₃, by the means of about 16 searches of each. Without them, it's that of one molecule in the continuum, at 55.34 mol/L.", "protons": "With outer waters, the proton's chemical potential is calculated, as the step from (H₂O)₁₂ to H⁺(H₂O)₁₂. Without them it isn't calculated: its hydration free energy is −1112.5 kJ/mol, which Tissandier and colleagues derived from measurements (as given by Kelly, Cramer and Truhlar, J. Phys. Chem. B 111, 408).", "properties": "Charges, spins and Wiberg's bond orders are of ωB97M-V's orbitals in SMD, in intrinsic atomic orbitals that are built on the free atoms' Hartree–Fock orbitals. The frontier levels are that calculation's too, where the lowest empty one is often a diffuse state, and the dipole is about the centre of mass.", "tests": "Of 464 species that were searched again with twice the starts, 13 came out over 14 kJ/mol lower with outer waters, which is 2.5 powers of ten in a constant, and 13 as much higher. The largest fall was 25 kJ/mol. Of 925 searches of outer waters on ions that had several, 1 ended over 25 kJ/mol above their middle one, or the lower of two. Such a stray is left out, but wouldn't be noticed in a complex with a ligand, which nearly always has only one. In 189 reactions with no outer waters, ωB97M-V/def2-QZVPPD was 2.9 kJ/mol from the main method on average (4.2% of their free energies' mean size). In 189 reactions with no outer waters, ωB97M-V by Psi4 was 0.9 kJ/mol from the main method on average (1.3% of their free energies' mean size).", "runs": "The runs below include those on rival forms, whose warnings needn't apply to the forms that are used."}, "results": [{"model": "with 12 outer waters", "equation": "[WO(C₆H₄O₂)(C₆H₅O₂)(OH)] ⇌ [WO(C₆H₄O₂)₂(OH)]⁻ + H⁺", "known_error": "Against 183 pKa values of complexes and oxoacids that were measured, or follow from measured constants, ωB97M-V's values with 12 outer waters were 1.6 powers of ten off on average (26% of their mean size), with a mean error of −0.3. The other methods' average misses were: PBE0-D3(BJ) 2.2, r²SCAN-D4 2.6, CCSD(T) 2.1 (on 81). Between like-charged cases that differ only in the ion or the ligand, the 1548 changes were off by 55% of their measured mean size, and 90% of the 1221 of a power of ten or more had the right sign. Within one oxidation state, the 563 changes were off by 80% of their measured mean size, and 85% of the 362 of a power of ten or more had the right sign. The check of ωB97M-V, whose marks were 2 powers of ten, 50% and 85%, was missed. For the 50 with this case's charges, the mean error was −1.0, with a standard deviation of 2.2. For the 2 with this ion, the mean error was +1.5. Too few have this ligand to give an error for those.", "scatter": "Independent searches of one solute's outer waters scatter by about 6 kJ/mol, which here is a standard deviation of about 1.4 in the value.", "pKa": {"ωB97M-V": 3.2, "PBE0-D3(BJ)": 2.1, "r²SCAN-D4": 1.0}, "agreement": "The 3 methods agree in sign, and span 2.2, or 69% of ωB97M-V's value. They share the structures and the model of the water, whose errors aren't in that spread."}, {"model": "with no outer waters", "equation": "[WO(C₆H₄O₂)(C₆H₅O₂)(OH)] ⇌ [WO(C₆H₄O₂)₂(OH)]⁻ + H⁺", "known_error": "Against 184 pKa values of complexes and oxoacids that were measured, or follow from measured constants, ωB97M-V's values with no outer waters were 3.7 powers of ten off on average (61% of their mean size), with a mean error of −1.6. The other methods' average misses were: PBE0-D3(BJ) 3.7, r²SCAN-D4 3.6, LC-ωPBE-D3(BJ) 3.8, CCSD(T) 4.3 (on 98). Between like-charged cases that differ only in the ion or the ligand, the 1583 changes were off by 91% of their measured mean size, and 87% of the 1256 of a power of ten or more had the right sign. Within one oxidation state, the 564 changes were off by 118% of their measured mean size, and 85% of the 363 of a power of ten or more had the right sign. The check of ωB97M-V, whose marks were 2 powers of ten, 50% and 85%, was missed. For the 51 with this case's charges, the mean error was −1.4, with a standard deviation of 3.9. For the 2 with this ion, the mean error was +1.0. Too few have this ligand to give an error for those.", "pKa": {"ωB97M-V": -2.3, "PBE0-D3(BJ)": 0.1, "r²SCAN-D4": -2.2, "LC-ωPBE-D3(BJ)": 1.2}, "agreement": "The 4 methods differ in sign, and span 3.5, or 152% of ωB97M-V's value. They share the structures and the model of the water, whose errors aren't in that spread.", "in_another_continuum": {"ωB97M-V in C-PCM": -4.0}}], "free_energy's_parts_kJ_per_mol": {"ωB97M-V energy in a vacuum": 1278.4, "ωB97M-V SMD solvation": -132.4, "the protons' cited hydration": -1112.5, "B3LYP-D4 nuclear motion, with spin and symmetry": -46.4, "total with no outer waters": -12.9, "ωB97M-V change to the model with outer waters": 30.9, "total with 12 outer waters": 18.0}, "species": [{"species": "[WO(C₆H₄O₂)(C₆H₅O₂)(OH)]", "spin": "singlet", "coordination_number": 6, "shape": "distorted octahedral", "opposite_each_other": ["O and phenolic OH of C₆H₅O₂", "OH and phenolic O of C₆H₄O₂", "phenolic O of C₆H₄O₂ and phenolic O of C₆H₅O₂"], "bonds_to_the_centre": [{"donor": "phenolic O of C₆H₅O₂", "B3LYP-D4_lengths_Å": [1.923], "ωB97M-V_bond_orders": [0.8]}, {"donor": "phenolic O of C₆H₄O₂", "B3LYP-D4_lengths_Å": [1.971, 1.983], "ωB97M-V_bond_orders": [0.71, 0.69]}, {"donor": "phenolic OH of C₆H₅O₂", "B3LYP-D4_lengths_Å": [2.445], "ωB97M-V_bond_orders": [0.15]}, {"donor": "O", "B3LYP-D4_lengths_Å": [1.715], "ωB97M-V_bond_orders": [1.79]}, {"donor": "OH", "B3LYP-D4_lengths_Å": [1.899], "ωB97M-V_bond_orders": [0.91]}], "ωB97M-V_charges_e": {"W": 2.11, "C₆H₅O₂": -0.26, "C₆H₄O₂": -0.92, "OH": -0.33, "O": -0.61}, "the_ligands'_movable_protons_are_on": {"phenolic O, bound to the centre": 1}, "most_positive_proton": {"on": "O", "ωB97M-V_charge_e": 0.447, "B3LYP-D4_bond_length_Å": 0.972}, "ωB97M-V_levels_eV": {"highest filled": -8.302, "lowest empty": -0.482}, "ωB97M-V_dipole_D": 9.86, "ωB97M-V_SMD_solvation_energy_kJ_per_mol": -82.0, "B3LYP-D4_zero_point_energy_kJ_per_mol": 532.7, "symmetry_number": 0.5, "searched": {"relaxations by the learned potential": 264, "constitutions ranked by DFT": 31, "forms that DFT began to relax": 9}, "other_forms": [{"form": "[WO(C₆H₄O₂)(C₆H₅O₂)(OH)(H₂O)]", "spin": "singlet", "shape": "octahedral", "donors": {"phenolic O of C₆H₄O₂": 2, "phenolic O of C₆H₅O₂": 1, "H₂O": 1, "OH": 1, "O": 1}, "the_ligands'_movable_protons_are_on": {"phenolic O": 1}, "free_energy_above_it_with_no_outer_waters_kJ_per_mol": {"ωB97M-V": 12.8, "PBE0-D3(BJ)": 11.3, "r²SCAN-D4": 9.7, "LC-ωPBE-D3(BJ)": 15.0}}], "B3LYP-D4_harmonic_wavenumbers_cm⁻¹": "12 48 74 98 133 150 179 195 208 227 231 246 257 278 296 306 348 359 361 447 457 467 544 562 568 573 583 593 614 627 659 678 744 751 758 764 769 819 843 881 882 884 889 962 969 971 1005 1012 1031 1039 1106 1107 1148 1148 1162 1209 1234 1279 1283 1291 1298 1379 1382 1486 1492 1502 1520 1639 1643 1648 1657 3184 3190 3194 3199 3204 3206 3208 3212 3742 3765", "B3LYP-D4_atoms_Å": "W 0.000 0.000 0.000; O 0.421 -1.594 -0.989; C -0.450 -2.409 -1.637; C -0.038 -3.380 -2.550; C -1.008 -4.168 -3.180; C -2.367 -3.983 -2.900; C -2.783 -3.013 -1.979; C -1.815 -2.237 -1.354; O -2.052 -1.263 -0.416; H 1.026 -3.501 -2.759; H -0.697 -4.929 -3.899; H -3.116 -4.600 -3.402; H -3.840 -2.858 -1.748; O -1.268 1.410 0.539; C -1.959 2.067 -0.427; C -2.951 3.019 -0.217; C -3.557 3.597 -1.344; C -3.173 3.225 -2.638; C -2.170 2.264 -2.845; C -1.570 1.695 -1.727; O -0.584 0.767 -1.732; H -3.243 3.297 0.798; H -4.341 4.345 -1.204; H -3.659 3.685 -3.501; H -1.862 1.965 -3.849; O -0.219 -0.717 1.744; O 1.569 0.672 0.170; H -2.970 -0.944 -0.392; H -1.090 -0.986 2.082", "forms_compared_with_outer_waters": {"about": "Each is from its own search, and as DFT left it. Their free energies are by ωB97M-V and the learned potential's vibrations, and are unsure by about 10 kJ/mol. ", "forms": [{"form": "[WO(C₆H₄O₂)(C₆H₅O₂)(OH)]", "spin": "singlet", "shape": "octahedral", "donors": {"phenolic O of C₆H₅O₂": 1, "phenolic OH of C₆H₅O₂": 1, "phenolic O of C₆H₄O₂": 2, "OH": 1, "O": 1}, "the_ligands'_movable_protons_are_on": {"phenolic O, bound to the centre": 1}, "free_energy_kJ_per_mol": 0}, {"form": "[WO(C₆H₄O₂)(C₆H₅O₂)(OH)(H₂O)]", "spin": "singlet", "shape": "octahedral", "donors": {"phenolic O of C₆H₄O₂": 2, "phenolic O of C₆H₅O₂": 1, "H₂O": 1, "OH": 1, "O": 1}, "the_ligands'_movable_protons_are_on": {"phenolic O": 1}, "free_energy_kJ_per_mol": 2}]}, "its_clusters_with_outer_waters": [{"hydrogen_bonds_given_to_the_outer_waters": 2, "hydrogen_bonds_taken_from_them": 2, "ωB97M-V_charge_on_them_e": 0.2, "B3LYP-D4_bonds_to_the_centre_Å": {"phenolic O of C₆H₅O₂": [1.933], "phenolic O of C₆H₄O₂": [1.99, 2.024], "phenolic OH of C₆H₅O₂": [2.329], "O": [1.722], "OH": [1.854]}, "ωB97M-V_chemical_potential_less_that_with_no_outer_waters_kJ_per_mol": -26.4}], "the_first_cluster's_B3LYP-D4_atoms_Å": "W 0.000 0.000 0.000; O 0.356 -1.177 -1.492; C -0.519 -2.077 -2.010; C -0.251 -2.827 -3.153; C -1.225 -3.721 -3.615; C -2.443 -3.854 -2.938; C -2.714 -3.099 -1.787; C -1.744 -2.208 -1.333; O -1.847 -1.397 -0.249; H 0.706 -2.706 -3.666; H -1.029 -4.316 -4.510; H -3.197 -4.553 -3.306; H -3.660 -3.196 -1.254; O -1.216 1.024 1.197; C -2.149 1.840 0.640; C -3.104 2.569 1.341; C -4.007 3.356 0.609; C -3.943 3.408 -0.789; C -2.976 2.671 -1.493; C -2.086 1.886 -0.764; O -1.106 1.112 -1.280; H -3.143 2.520 2.431; H -4.767 3.934 1.141; H -4.651 4.028 -1.343; H -2.919 2.700 -2.582; O 0.386 -1.103 1.440; O 1.456 0.916 -0.072; H -2.798 -1.316 0.188; H -0.243 -1.705 1.975; O 0.272 0.435 4.675; H 1.119 0.585 4.184; H 0.325 1.007 5.455; O -4.904 -3.700 1.186; H -3.988 -4.077 1.245; H -5.299 -4.117 0.406; O -2.803 -0.419 3.130; H -3.407 -0.616 2.378; H -2.138 0.166 2.720; O 0.530 -2.249 4.979; H 0.455 -2.571 5.889; H 0.402 -1.264 5.016; O -5.419 0.354 -0.958; H -5.113 1.268 -0.834; H -5.019 0.071 -1.820; O -2.316 -4.570 1.420; H -1.873 -3.870 1.960; H -1.903 -4.509 0.545; O -4.346 -0.548 -3.311; H -3.436 -0.208 -3.505; H -4.221 -1.502 -3.194; O -4.093 -1.154 0.812; H -4.505 -2.055 0.896; H -4.650 -0.609 0.190; O 2.618 0.550 3.252; H 3.348 0.988 3.714; H 2.815 -0.417 3.317; O -1.177 -2.549 2.879; H -0.639 -2.619 3.704; H -1.850 -1.839 3.065; O -1.815 0.378 -3.854; H -1.466 0.603 -2.962; H -1.297 -0.391 -4.136; O 2.873 -2.186 3.503; H 2.093 -2.318 4.093; H 3.636 -2.474 4.027"}, {"species": "[WO(C₆H₄O₂)₂(OH)]⁻", "spin": "singlet", "coordination_number": 6, "shape": "distorted octahedral", "opposite_each_other": ["O and phenolic O of C₆H₄O₂", "OH and phenolic O of C₆H₄O₂", "phenolic O of C₆H₄O₂ and phenolic O of C₆H₄O₂"], "bonds_to_the_centre": [{"donor": "phenolic O of C₆H₄O₂", "B3LYP-D4_lengths_Å": [1.97, 1.992, 2.01, 2.103], "ωB97M-V_bond_orders": [0.74, 0.66, 0.63, 0.47]}, {"donor": "O", "B3LYP-D4_lengths_Å": [1.739], "ωB97M-V_bond_orders": [1.71]}, {"donor": "OH", "B3LYP-D4_lengths_Å": [1.927], "ωB97M-V_bond_orders": [0.84]}], "ωB97M-V_charges_e": {"W": 2.09, "C₆H₄O₂, on average": -1.02, "O": -0.67, "OH": -0.38}, "most_positive_proton": {"on": "O", "ωB97M-V_charge_e": 0.415, "B3LYP-D4_bond_length_Å": 0.971}, "ωB97M-V_levels_eV": {"highest filled": -7.848, "lowest empty": -0.096}, "ωB97M-V_dipole_D": 4.9, "ωB97M-V_SMD_solvation_energy_kJ_per_mol": -214.4, "B3LYP-D4_zero_point_energy_kJ_per_mol": 502.0, "symmetry_number": 0.5, "searched": {"relaxations by the learned potential": 528, "constitutions ranked by DFT": 55, "forms that DFT began to relax": 18}, "other_forms": [{"form": "[WO₂(C₆H₄O₂)(C₆H₅O₂)(H₂O)]⁻", "spin": "singlet", "shape": "octahedral", "donors": {"phenolic O of C₆H₅O₂": 1, "phenolic O of C₆H₄O₂": 2, "O": 2, "H₂O": 1}, "the_ligands'_movable_protons_are_on": {"phenolic O": 1}, "free_energy_above_it_with_no_outer_waters_kJ_per_mol": {"ωB97M-V": 10.9, "PBE0-D3(BJ)": 13.0, "r²SCAN-D4": 20.2, "LC-ωPBE-D3(BJ)": 7.2}}, {"form": "[WO₂(C₆H₄O₂)(C₆H₆O₂)(OH)]⁻", "spin": "singlet", "shape": "octahedral", "donors": {"phenolic OH of C₆H₆O₂": 1, "phenolic O of C₆H₄O₂": 2, "O": 2, "OH": 1}, "the_ligands'_movable_protons_are_on": {"phenolic O, bound to the centre": 1, "phenolic O": 1}, "free_energy_above_it_with_no_outer_waters_kJ_per_mol": {"ωB97M-V": 15.9, "PBE0-D3(BJ)": 24.8, "r²SCAN-D4": 32.1, "LC-ωPBE-D3(BJ)": 12.7}}], "B3LYP-D4_harmonic_wavenumbers_cm⁻¹": "24 44 80 99 135 174 196 216 231 236 248 261 279 292 301 356 363 392 456 468 530 552 572 574 579 583 600 606 615 649 670 733 758 759 762 765 832 840 875 878 881 886 921 954 958 997 1000 1031 1032 1106 1110 1145 1145 1215 1227 1279 1282 1287 1306 1375 1381 1483 1487 1498 1505 1627 1636 1638 1638 3177 3179 3188 3190 3196 3199 3202 3203 3774", "B3LYP-D4_atoms_Å": "W 0.000 0.000 0.000; O -1.490 1.440 0.364; C -2.506 1.054 1.137; C -3.637 1.809 1.460; C -4.620 1.237 2.281; C -4.481 -0.068 2.775; C -3.349 -0.831 2.459; C -2.373 -0.259 1.646; O -1.222 -0.869 1.277; H -3.744 2.824 1.071; H -5.509 1.819 2.535; H -5.259 -0.495 3.412; H -3.220 -1.849 2.835; O -1.185 -0.642 -1.492; C -1.115 -0.004 -2.677; C -1.917 -0.250 -3.789; C -1.696 0.506 -4.952; C -0.693 1.482 -4.994; C 0.116 1.729 -3.873; C -0.106 0.981 -2.721; O 0.585 1.090 -1.561; H -2.697 -1.013 -3.744; H -2.318 0.328 -5.832; H -0.535 2.061 -5.907; H 0.901 2.488 -3.891; O 1.056 -1.379 0.086; O 1.153 1.132 1.050; H 0.870 2.051 1.182", "forms_compared_with_outer_waters": {"about": "Each is from its own search, and as DFT left it. Their free energies are by ωB97M-V and the learned potential's vibrations, and are unsure by about 10 kJ/mol. ", "forms": [{"form": "[WO(C₆H₄O₂)₂(OH)]⁻", "spin": "singlet", "shape": "octahedral", "donors": {"phenolic O of C₆H₄O₂": 4, "O": 1, "OH": 1}, "free_energy_kJ_per_mol": 0}, {"form": "[WO₂(C₆H₄O₂)(C₆H₅O₂)(H₂O)]⁻", "spin": "singlet", "shape": "octahedral", "donors": {"phenolic O of C₆H₅O₂": 1, "phenolic O of C₆H₄O₂": 2, "O": 2, "H₂O": 1}, "the_ligands'_movable_protons_are_on": {"phenolic O": 1}, "free_energy_kJ_per_mol": 2}]}, "its_clusters_with_outer_waters": [{"hydrogen_bonds_given_to_the_outer_waters": 1, "hydrogen_bonds_taken_from_them": 5, "ωB97M-V_charge_on_them_e": -0.15, "B3LYP-D4_bonds_to_the_centre_Å": {"phenolic O of C₆H₄O₂": [1.958, 1.997, 2.02, 2.121], "O": [1.753], "OH": [1.878]}, "ωB97M-V_chemical_potential_less_that_with_no_outer_waters_kJ_per_mol": -2.6}], "the_first_cluster's_B3LYP-D4_atoms_Å": "W 0.000 0.000 0.000; O -1.271 1.696 -0.075; C -2.308 1.682 0.763; C -3.302 2.661 0.868; C -4.318 2.491 1.823; C -4.346 1.366 2.656; C -3.356 0.377 2.550; C -2.348 0.548 1.607; O -1.325 -0.317 1.406; H -3.283 3.530 0.207; H -5.098 3.251 1.912; H -5.144 1.252 3.393; H -3.362 -0.508 3.190; O -1.293 -0.749 -1.360; C -1.163 -0.352 -2.639; C -2.032 -0.655 -3.686; C -1.740 -0.152 -4.964; C -0.605 0.636 -5.185; C 0.272 0.942 -4.132; C -0.019 0.437 -2.868; O 0.718 0.644 -1.748; H -2.919 -1.266 -3.502; H -2.413 -0.379 -5.794; H -0.396 1.022 -6.186; H 1.160 1.557 -4.287; O 0.790 -1.527 0.342; O 1.274 1.102 0.831; H 1.226 2.123 0.949; O 3.003 2.132 -1.994; H 3.521 1.756 -1.245; H 2.169 1.609 -1.950; O -0.055 -3.600 2.015; H 0.273 -2.892 1.421; H 0.608 -4.303 1.945; O 1.453 4.417 -1.410; H 2.069 3.688 -1.646; H 0.570 4.110 -1.729; O 3.306 -1.770 -0.983; H 2.433 -1.797 -0.541; H 3.106 -1.603 -1.944; O 1.257 3.626 1.193; H 1.274 4.022 0.284; H 0.413 3.908 1.618; O 4.062 0.977 -4.239; H 3.704 1.465 -3.454; H 3.654 1.404 -5.007; O 4.525 -3.693 -4.126; H 5.423 -3.494 -4.430; H 4.623 -3.915 -3.167; O 3.984 0.680 0.182; H 3.095 0.837 0.566; H 3.876 -0.199 -0.250; O 2.902 -1.473 -3.646; H 3.505 -2.195 -3.934; H 3.330 -0.630 -3.926; O 4.635 -4.119 -1.401; H 4.118 -3.313 -1.147; H 4.089 -4.870 -1.122; O -1.073 3.504 -2.099; H -1.184 2.842 -1.371; H -1.021 2.970 -2.907; O -1.047 4.270 2.577; H -1.808 3.794 2.200; H -1.300 5.206 2.532"}], "run_times": ["a search by a learned potential (OrbMol-v2, with a cheap continuum), with single points and forces by B3LYP-D4 in C-PCM water in PySCF, 2 runs (37 to 38 atoms): 1,472 to 1,697 s each on 16 vCPUs (AMD EPYC).", "relaxation of the likeliest forms by B3LYP-D4 in C-PCM water, in PySCF, 3 runs (31 to 35 atoms): 1,163 to 1,775 s each on 16 vCPUs (AMD EPYC, Intel Xeon).", "a search by a learned potential (OrbMol-v2, with a cheap continuum), with single points by B3LYP-D4 in C-PCM water in PySCF (3 atoms): 18 s on 8 vCPUs (AMD EPYC).", "relaxation of the likeliest forms by B3LYP-D4 in C-PCM water, in PySCF (3 atoms): 17 s on 4 vCPUs (AMD EPYC).", "vibrations by B3LYP-D4 in C-PCM water, in PySCF (3 atoms): 5 s on 4 vCPUs (AMD EPYC).", "def2-TZVPD single points in PySCF, in four functionals in SMD water, and in ωB97M-V also in C-PCM and a vacuum (3 atoms): 11 s on 4 vCPUs (AMD EPYC).", "def2-TZVPD single points in PySCF, in four functionals in SMD water, and in ωB97M-V also in C-PCM and a vacuum, 5 runs (31 to 35 atoms): 864 to 1,215 s each on 16 vCPUs (AMD EPYC, Intel Xeon).", "def2-TZVPD single points in PySCF, in four functionals in SMD water, and in ωB97M-V also in C-PCM and a vacuum, 3 runs (28 to 29 atoms): 1,605 to 1,711 s each on 8 vCPUs (AMD EPYC).", "vibrations by B3LYP-D4 in C-PCM water, in PySCF, 2 runs (28 to 29 atoms): 1,441 to 2,072 s each on 16 vCPUs (AMD EPYC).", "vibrations by B3LYP-D4 in C-PCM water, in PySCF, 3 runs (31 to 32 atoms): 1,437 to 1,766 s each on 32 vCPUs (AMD EPYC, Intel Xeon).", "a search for forms with more bound waters by a learned potential (OrbMol-v2, with a cheap continuum), with single points by B3LYP-D4 in C-PCM water in PySCF, 2 runs (34 to 35 atoms): 171 to 220 s each on 8 vCPUs (Intel Xeon).", "a search of outer waters by a learned potential (OrbMol-v2, with a cheap continuum), 4 runs (64 to 68 atoms): 943 to 2,314 s each on 32 vCPUs (AMD EPYC, Intel Xeon).", "relaxation with outer waters by B3LYP-D4 in C-PCM water, in PySCF, 8 runs (64 to 68 atoms): 1,068 to 2,605 s each on 32 vCPUs (AMD EPYC, Intel Xeon).", "a search of outer waters by a learned potential (OrbMol-v2, with a cheap continuum), with a closed-shell stand-in for the centre, 4 runs (64 to 68 atoms): 1,336 to 2,198 s each on 32 vCPUs (AMD EPYC, Intel Xeon).", "def2-TZVPD single points in PySCF, in three functionals in SMD water, 4 runs (64 to 68 atoms): 1,613 to 2,753 s each on 60 vCPUs (AMD EPYC, Intel Xeon).", "vibrations with outer waters by B3LYP-D4 in C-PCM water, in PySCF, 8 runs (64 to 65 atoms): 3,109 to 5,247 s each on 32 vCPUs (AMD EPYC, Intel Xeon).", "a search by a learned potential (OrbMol-v2, with a cheap continuum and a closed-shell stand-in for the centre), with single points and forces by B3LYP-D4 in C-PCM water in PySCF (37 atoms): 2,608 s on 16 vCPUs (AMD EPYC)."]}